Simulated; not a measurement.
{"formula": "SrBi2O6", "space_group": "P-31m", "property": "point defect", "of": {"defect": "F on O's site"}, "method": {"name": "HSE06 supercell at one k-point, with the atoms held where r²SCAN left them after a search in PBEsol, and corrected for its size", "program": "VASP 6.6.1, with our DFT code for the band gap and the permittivities, and pydefect 0.10.1 for the correction", "known_error": "Twenty donors' levels were 0.13 eV from measured ones on average, but the eight deeper than 0.1 eV were 0.3 off and the worst 1.2."}, "notes": ["Charges from +1 to −1 were calculated, in a supercell of 54 atoms whose images lie 9.6 Å apart. There, at one mean-value k-point, away from Γ, VASP relaxed nine defect structures with PBEsol, and then, with r²SCAN, the best at each charge that the defect held. A relaxation stops, often at its first step in the second functional, once it is predicted to gain under 4 meV more in the first or 8 meV in the second, and that gain is counted. One that runs out of steps may have up to 50 meV left. The size correction (after Kumagai and Oba) uses a static permittivity of 7.7 to 12.4 by axis.", "Only the nearest neighbours are listed, so longer bonds may be left out.", "The remaining notes are on the crystal's structure and ground state.", "The gap in r²SCAN is typically 20 to 30% too narrow, by our tests."], "caution": "Some of these results are doubtful; see the notes after them.", "structure": {"cell": {"a": 5.571, "c": 5.369}, "sites": [["Sr", "1a", 0, 0, 0], ["Bi", "2d", "1/3", "2/3", 0.5], ["O", "6k", 0.3706, 0, 0.2831]], "relaxed_in": "r²SCAN", "starting_structure": "a measured one from the Crystallography Open Database"}, "values": {"host_band_gap_eV": 2.77, "stable_charges": [1, -1], "further_charges_may_be_stable": true, "transition_levels": [{"charges": "+1/-1", "above_valence_band_eV": 2.69, "below_conduction_band_eV": 0.08}]}, "ground_state": {"method": "r²SCAN", "program": "our DFT code", "energy_above_hull_meV_per_atom": 21, "magnetic_order": "none"}, "notes_on_the_results": {"notes": ["VASP then ran HSE06 on three of the defect's structures and on the perfect cell, with the atoms held. Those are the states that were stable in r²SCAN or might become so, and the hybrid hasn't tested any other charge. The valence-band top is the perfect cell's highest level, moved by r²SCAN's step from its k-point to the true top, and the gap of 2.8 eV is HSE06's by our DFT code. These values leave out spin–orbit coupling, which widens the ground state's gap by 0.04 eV.", "As the Fermi level rises through the gap, the defect's charge goes from +1 to −1. (+1/−1) lies 2.69 eV above the valence-band top and 0.08 eV below the conduction-band bottom. It takes more than one electron at once, but there the charge 0 lies 0.03 eV higher, so near that a negative U isn't shown.", "Counting from the valence-band top, the study from r²SCAN's energies, in the same gap, has (+1/0) not settled.", "At a charge of +1, it has 2 Bi at 2.28 Å, 1 Sr at 2.61 Å and 1 O at 2.73 Å, where O had 2 Bi at 2.11 Å, 1 Sr at 2.56 Å and 1 O at 2.74 Å. At a charge of −1, it has 2 Bi at 2.22 to 2.56 Å and 1 Sr at 2.47 Å, where O had 2 Bi at 2.11 Å and 1 Sr at 2.56 Å, and lies 0.5 Å off the site.", "At a charge of −1 the extra electrons spread widely from each of the search's usual starting structures that settled in PBEsol, whose conduction band lies too low. So four distorted starting structures were relaxed again at a k-point where that band lies 0.58 eV higher. The lowest structure that kept those electrons localised was relaxed in r²SCAN at the usual k-point, and kept them there too.", "The level (+1/−1) lies so near the conduction-band bottom that the charge −1 may not be stable. In such a compound of Bi, HSE06's gap may be too wide as well as too narrow, and the levels' depths err with it.", "The remaining notes are on the crystal's structure and ground state.", "Learned potentials relaxed some other structures of this formula and put them higher, and DFT didn't calculate them, so one may still be lower."]}, "run_times": {"this_property": ["Our DFT code, r²SCAN single point (9 atoms, 80 k-points): 3 s on 4 vCPUs (AMD EPYC 9R45).", "Our DFT code, HSE06 single point with band energies (9 atoms, 80 k-points, bands at 1 k-point): 21 s on 16 vCPUs (AMD EPYC).", "Our DFT code, r²SCAN single point with band energies (9 atoms, 150 k-points, bands at 4 k-points): 7 s on 4 vCPUs (AMD EPYC).", "Our DFT code, r²SCAN DFPT Γ-point phonons, permittivity and Born charges with their ground state (9 atoms, 5×5×5 k-mesh, further k-points of its own for the field's response): 19 s on 16 vCPUs (AMD EPYC).", "pydefect, finite-size charge corrections, 14 runs: 2 to 3 s each on 4 vCPUs, summing to 34 s.", "Its runs, timed or not, include those on the perfect crystal, and the semilocal search for the defect's structures."]}}